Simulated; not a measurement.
{"formula": "Na10YbSn12", "space_group": "I-43m", "property": "band gap under pressure", "method": {"name": "r²SCAN, from cells of slightly less and more volume with the shape and atoms relaxed, at 0 K", "program": "dft", "known_error": "In our tests of r²SCAN on nine mostly stiff crystals without moments, the gap's dE/d ln V was on average 1.0 eV from the measured one and its dE/dP 7 meV per GPa, though a soft crystal's error per GPa can be many times that."}, "notes": ["The remaining notes are on the crystal's structure and ground state.", "r²SCAN binds trivalent Yb too weakly, by about 0.6 eV for each Yb atom beyond its usual error, and divalent YbCl₂ by 0.4, in our tests against measurement. It also puts Yb's filled 4f levels too high, which narrows the gap of a compound of divalent Yb or closes it.", "The ground state's band edges weren't searched for again with spin–orbit coupling, so its gap with that may be too wide. The ground state's two gaps alone don't show whether spin–orbit coupling has inverted the bands.", "With spin–orbit coupling a gap in r²SCAN is usually too narrow, unless the bands are inverted, so it needn't be nearer the real one than the gap without."], "caution": "Some of these results are doubtful; see the notes after them.", "values": {"gap_slope_with_pressure_meV_per_GPa": 17.2, "gap_slope_with_log_volume_eV": -0.41, "least_direct_gap_slope_with_log_volume_eV": -0.41, "hydrostatic_bulk_modulus_GPa": 23.8}, "structure": {"cell": {"a": 11.194}, "sites": [["Na", "8c", 0.1941, 0.1941, 0.1941], ["Na", "12d", 0.25, 0.5, 0], ["Yb", "2a", 0, 0, 0], ["Sn", "24g", 0.0907, 0.0907, 0.7219]], "relaxed_in": "r²SCAN", "starting_structure": "a measured one from the Crystallography Open Database"}, "ground_state": {"method": "r²SCAN", "program": "dft", "energy_above_hull_meV_per_atom": 0, "band_gap_eV": 0.55, "band_gap_with_spin_orbit_eV": 0.28, "magnetic_order": "none"}, "notes_on_the_results": {"notes": ["With 2% less and more volume (steps of 0.02 in ln V), and the shape and atoms relaxed, the pressure changes by +0.50 and −0.46 GPa, which is a bulk modulus of 23.8 GPa.", "The r²SCAN gap changes by +8 meV when squeezed and by −8 meV when stretched, so dE/d ln V is −0.41 eV and dE/dP is 17.2 meV per GPa.", "The gap stays direct, so the least direct gap has nearly the same slope.", "A slope of under 1 eV in the volume is within the method's error, so even its sign is unsure.", "Spin–orbit coupling more than halves the gap in r²SCAN, so these values, which leave it out, may be far off.", "The remaining notes are on the crystal's structure and ground state.", "At its size, the gap in r²SCAN is typically 20 to 40% too narrow, by our tests, and can be under half the real one."]}, "run_times": {"this_property": ["r²SCAN relaxation in a fixed cell, 3 runs (23 atoms, 4×4×4 k-mesh): from 22 s (2 steps) to 48 s (4 steps) on 16 vCPUs (Intel Xeon), summing to 1.9 min.", "r²SCAN single point with band energies, 3 runs (23 atoms, 32 k-points, bands at 17 k-points): 26 to 41 s each on 16 vCPUs (Intel Xeon), summing to 1.7 min.", "Together these used 57 vCPU-minutes."]}}